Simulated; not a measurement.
{"formula": "Na2Sr3NpO6", "space_group": "C2/m", "property": "relaxed structure and formation energy", "method": {"name": "r²SCAN+U (U = 1 eV on Np)", "program": "dft", "known_error": "On 18 oxides and halides of Np and Pu in our tests, each left out of the fit of its elements' energies, it missed measured formation enthalpies by 0.04 eV per atom on average, but, partly against estimated enthalpies, it put some halides 0.05 to 0.27 too low."}, "notes": ["A learned potential took the relaxation's first steps, and DFT finished it. No distortion of lower symmetry was looked for, except any that an order of spins or orbitals brings, so the crystal may be unstable against one.", "The values with spin–orbit coupling rest on a further run, with no atom moved and the spins started along c. All the others leave it out.", "The hull is built from a list of measured and predicted phases of these elements, in the same method. Most of those were relaxed by a learned potential and then loosely by DFT, which in a few left the potential's cell as it was.", "The energies of the metals with a U, and of O₂, F₂ and Cl₂, each have a shift that is fitted to measured formation enthalpies.", "A label such as Sr1 counts that element's sites, in the structure's order.", "The formation energy is relative to bcc Na, fcc Sr (ferromagnetic in r²SCAN, unlike the real metal; the moments lower that metal by about 8 meV per Sr atom), Np's fitted energy and O₂'s fitted energy.", "Our list of phases has no other structure of this formula, so none was compared.", "The moments on neptunium are the spins alone, without the orbital moment, which opposes the spin and is usually as large or larger. The real moments on neptunium, and their order, may be quite different, or they may vanish.", "Neptunium has no stable isotope, so this crystal is radioactive.", "The formation energy isn't corrected for spin–orbit coupling.", "In our tests on NpO₂ and PuO₂, the gap in r²SCAN+U was 0.9 to 1.4 eV too narrow (against the measured gaps in McCleskey et al., J. Appl. Phys. 113, 013515, 2013).", "With spin–orbit coupling a gap in r²SCAN+U is usually too narrow, so it needn't be nearer the real one than the gap without.", "r²SCAN+U can choose the wrong magnetic order, or give one to a crystal that really has none."], "caution": "Some of these results are doubtful; see the notes after them.", "values": {"formation_energy_eV_per_atom": -2.841, "energy_above_hull_meV_per_atom": 21, "band_gap_eV": 2.48, "gap_is_direct": false, "least_direct_gap_eV": 2.51, "density_g_per_cm3": 5.7, "volume_Å3_per_atom": 15.59, "magnetic_order": "ferromagnetic", "kind_of_order_is_decided_in_this_method": false, "net_moment_μB_per_formula_unit": 3.0, "band_gap_with_spin_orbit_eV": 2.38, "dimensions_of_bonding": 3, "is_polar": false, "nearest_neighbours_Å": {"Np–O": 2.28, "Sr–O": 2.46, "Na–O": 2.54}, "neighbours": {"Na": "6 O (2 at 2.54 and 4 at 2.56 Å) [NaO₆ octahedron, angles 81 to 95°]", "Sr1": "6 O (4 at 2.46 and 2 at 2.71 Å) [SrO₆ octahedron, angles 81 to 99°]", "Sr2": "6 O (2 at 2.47, 2 at 2.51 and 2 at 2.63 Å) [SrO₆ octahedron, angles 80 to 94°]", "Np": "6 O (2 at 2.28 and 4 at 2.31 Å) [NpO₆ octahedron]", "O1": "1 Np at 2.28 Å, 3 Sr (2 at 2.51 and 1 at 2.71 Å) and 2 Na at 2.56 Å", "O2": "1 Np at 2.31 Å, 3 Sr (1 at 2.46, 1 at 2.47 and 1 at 2.63 Å) and 2 Na at 2.54 and 2.56 Å"}, "shortest_distances_of_other_pairs_Å": {"Sr–Sr": 3.46, "Na–Sr": 3.48, "Na–Na": 3.52, "Sr–Np": 3.53, "Na–Np": 3.54}, "lowest_mixture_of_other_formulas": [{"formula": "SrO", "space_group": "Fm-3m", "share_of_atoms": 0.5, "formation_energy_eV_per_atom": -3.05, "structure_is_from": "the Materials Project"}, {"formula": "Na2NpO3", "space_group": "C2/m", "share_of_atoms": 0.5, "formation_energy_eV_per_atom": -2.675, "structure_is_from": "Alexandria"}], "energy_above_that_mixture_meV_per_atom": 21}, "structure": {"cell": {"a": 6.149, "b": 10.621, "c": 6.074, "beta": 109.38}, "sites": [["Na", "4g", 0, 0.1656, 0], ["Sr", "2c", 0, 0, 0.5], ["Sr", "4h", 0, 0.3254, 0.5], ["Np", "2b", 0, 0.5, 0], ["O", "4i", 0.2823, 0, 0.2402], ["O", "8j", 0.2311, 0.3489, 0.2396]], "relaxed_in": "r²SCAN+U (U = 1 eV on Np)", "before_relaxation": {"source": "a calculated one from the Alexandria database", "space_group": "C2/m", "cell": {"a": 6.212, "b": 10.728, "c": 6.1, "beta": 109.69}, "sites": [["Na", "4g", 0, 0.1661, 0], ["Sr", "2c", 0, 0, 0.5], ["Sr", "4h", 0, 0.3263, 0.5], ["Np", "2b", 0, 0.5, 0], ["O", "4i", 0.2864, 0, 0.2349], ["O", "8j", 0.23, 0.3502, 0.2399]]}}, "notes_on_the_results": {"notes": ["Another state ties with parallel spins, which are shown by convention.", "The lowest orders that were compared lie within 1 meV per magnetic atom of each other, so in this method the crystal would order only below about 10 K, if at all, unless other pairs of spins couple more strongly.", "Through its 6 O, Na shares edges with 3 Na, 6 Sr and 3 Np, and corners with 6 Sr. Through its 6 O, each Sr shares edges with 4 Na, 6 Sr and 2 Np, and corners with 4 Na and 2 Np. Through its 6 O, Np shares edges with 6 Na and 6 Sr, and corners with 6 Sr.", "The magnetic order is undecided, since the lowest states are too close to rank with confidence.", "The gap depends on the order: in r²SCAN+U and on the same k-points, another state, with opposed spins and no net moment, has a gap that is 0.07 eV wider.", "Occupations of the f shells' natural orbitals, out of 1 for each spin, with U = 1 eV on Np: Np, majority 1.00, 0.99 × 2, 0.15, 0.13, 0.12, 0.00 and minority 0.11, 0.10, 0.09, 0.04 × 2, 0.03, 0.00. These 5f orbitals are found without spin–orbit coupling, which would mix them, so the real states are combinations of them.", "The electrons with a U may settle in several states, and this is the lowest that a search found in this cell.", "The band gap is indirect, from Γ to the zone-boundary point k = (0.5, 0.5, 0). Both edges of the gap belong to the majority spin. The least direct gap within one spin lies at the zone-boundary point k = (0, 0, 0.5). Here k is in the reciprocal axes of the conventional cell."]}, "run_times": {"relaxation_and_ground_state": ["The learned potential PET-OMat, first guess at the structure, which DFT may not use (12 atoms): 9 s on 4 vCPUs (Intel Xeon).", "r²SCAN+U single point, 11 runs: from 15 s (12 atoms, 36 k-points, light settings) to 68 s (12 atoms, 60 k-points, spin-polarised) on 4 vCPUs (Intel Xeon), summing to 6.7 min.", "r²SCAN+U single point, 4 runs (spin-polarised): from 14 s (24 atoms, 20 k-points, light settings) to 83 s (24 atoms, 108 k-points) on 16 vCPUs (Intel Xeon), summing to 2.4 min.", "r²SCAN+U search for the lowest filling of the orbitals, 2 runs (12 atoms, 18 k-points, spin-polarised, light settings): 19 to 86 s each on 4 vCPUs (Intel Xeon).", "r²SCAN+U relaxation (12 atoms, 60 k-points, spin-polarised, 7 steps): 39 s on 16 vCPUs (Intel Xeon).", "r²SCAN+U single point with band energies, 3 runs (12 atoms, 6×6×6 k-mesh, spin-polarised): from 35 s (bands at 11 k-points) to 55 s (bands at 39 k-points) on 16 vCPUs (Intel Xeon), summing to 2.2 min.", "r²SCAN+U single point with band energies (12 atoms, 36 k-points, bands at 16 k-points, spin-polarised): 45 s on 4 vCPUs (Intel Xeon).", "r²SCAN+U+SOC single point with band energies, 2 runs (12 atoms, 36 k-points): 49 s (bands at 16 k-points) and 2.1 min (with a search for the band edges over many further k-points) on 16 vCPUs.", "Together these used 2.8 vCPU-hours."]}}